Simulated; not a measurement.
{"material": "amorphous Zr₄₀La₃₁Hf₂₉ oxynitride with 6% N", "family": "amorphous high-κ oxides", "design": {"base": "Zr", "second": "Hf", "second_percent": 29, "third": "La", "third_percent": 31, "fourth": null, "fourth_percent": 0, "nitrogen": 6}, "nominal_atomic_percent": {"Hf": 10.39, "La": 11.11, "N": 3.85, "O": 60.32, "Zr": 14.33}, "method": "One cell of this glass, which learned potentials quenched from the melt and DFT then relaxed. One cell's values scatter about the glass's. Springs kept the hot anions from pairing. So fast a quench leaves more disorder than a real glass has, and the composition may really crystallise or unmix. VASP then calculated the cells in r²SCAN+rVV10 at one k-point, without spin. A cell counts as relaxed if no force is over 0.15 eV/Å. A learned potential proposes how the ions follow a strain or a field, and directions in which it slides are pinned. That can leave one cell's modulus a fifth too high. The moduli are Voigt's averages, an upper bound. Neighbours are counted within 1.32 times the cation's usual distance to its three nearest anions, and their means are over the cations. The mean bond length averages each kind of bond's median. The formation energy is from the elements' crystals and molecules, whose runs had their own cutoff and k-meshes, with no correction. The electrons' responses are plain r²SCAN's. The spectrum is of independent electrons on a finer mesh, with the empty bands raised by HSE06's shift. Tauc's line is fitted where α is 30,000 to 200,000 per cm, and no gap is given where it ends well below the cells' lowest transitions. The index is at 633 nm, from ε∞ in a finite field, with that spectrum's dispersion.", "check_against_measurements": {"summary": "Against measurements on dense films and bulk glasses of oxides and oxynitrides, this method's mean error, and its root-mean-square error in a change, were: density 1% low and 5% (45 cases); Young's modulus 18% low and 21% (29 cases); index 1% high and 3% (34 cases); dielectric constant κ 3% low and 37% (76 cases); Tauc gap 13% low and 23% (31 cases, and 1 with no value). Over amorphous materials of all sorts, they were 1% high and 2% for 50 bond lengths, and 1% high and 13% for 53 coordination numbers. No formation energy or thermal conductivity was compared.", "properties": {"density": {"bar": "met", "least_change_taken_as_resolved": "12%"}, "Young's modulus": {"bar": "missed, with an error in a change of 21% (23% among films), against a bar of 11% and 64% for predicting no change", "least_change_taken_as_resolved": "26%"}, "refractive index": {"bar": "missed, with an error in a change of 4.1% among films, against a bar of 3.5% and 19% for predicting no change", "least_change_taken_as_resolved": "7%"}, "dielectric constant κ": {"bar": "missed, with an error in a change of 37% (45% among films), against a bar of 15% and 90% for predicting no change", "least_change_taken_as_resolved": "57%"}, "Tauc gap": {"bar": "missed, with an error in a change of 23%, against a bar of 9% and 39% for predicting no change", "least_change_taken_as_resolved": "26%"}, "mean bond length": {"bar": "missed, with an error in a change of 2.7% among films, against a bar of 2% and 22% for predicting no change", "least_change_taken_as_resolved": "4%"}, "mean coordination number": {"bar": "missed, with an error in a change of 13% (15% among films), against a bar of 10% and 69% for predicting no change", "least_change_taken_as_resolved": "17%"}}}, "known_limit": "In the comparison with measurements, five of nine films with much La or Zr had a calculated κ of 1.6 to 1.8 times the measured one, though two of LaLuO₃ had a third too little. So a rise in κ that comes from adding either may not be real.", "atoms_in_the_cell": {"Hf": 10, "La": 11, "N": 3, "O": 60, "Zr": 14}, "density_g_per_cm3": 6.709, "youngs_modulus_gpa": 115.885, "mean_coordination": 6.457, "mean_bond_length_angstrom": 2.236, "formation_energy_ev_per_atom": -3.625, "static_dielectric_constant": 21.546, "refractive_index": 2.126, "tauc_gap_ev": 4.494, "bulk_modulus_gpa": 98.015, "shear_modulus_gpa": 44.47, "electronic_dielectric_constant": 4.36, "hse06_gap_between_levels_at_gamma_ev": 4.381, "failures": [], "structure_from_the_learned_potential": {"cubic_cell_side_angstrom": 11.161, "positions_angstrom": {"Hf": [[8.244, 4.905, 1.287], [3.171, 5.735, 9.093], [7.557, 10.745, 1.728], [0.689, 2.543, 8.281], [6.741, 6.966, 8.543], [4.88, 5.414, 0.464], [4.571, 9.147, 10.626], [0.031, 5.585, 3.548], [3.652, 0.999, 9.732], [8.3, 3.329, 7.267]], "La": [[10.081, 5.773, 9.45], [6.371, 8.673, 5.184], [5.833, 2.323, 1.112], [1.738, 7.832, 0.663], [10.143, 10.964, 6.942], [3.698, 5.263, 3.82], [8.221, 1.922, 4.182], [9.832, 8.657, 3.049], [1.735, 8.616, 5.142], [2.149, 3.258, 0.851], [3.811, 11.068, 2.675]], "N": [[0.782, 1.581, 6.545], [6.25, 2.651, 7.291], [8.74, 7.611, 8.428]], "O": [[3.676, 1.323, 0.64], [2.285, 6.869, 7.477], [1.434, 4.349, 2.748], [5.236, 5.951, 9.606], [3.739, 1.491, 7.75], [1.755, 1.83, 9.893], [7.397, 8.807, 2.815], [7.938, 6.752, 5.362], [0.097, 4.246, 5.152], [2.635, 3.915, 5.595], [10.082, 3.521, 8.445], [7.46, 4.988, 8.337], [9.187, 11.049, 2.891], [10.995, 1.489, 0.677], [4.956, 10.619, 9.263], [10.81, 9.695, 9.416], [0.305, 7.083, 2.196], [4.014, 3.844, 10.254], [3.306, 7.873, 9.612], [5.551, 1.808, 9.846], [10.672, 7.267, 4.701], [1.846, 1.41, 2.936], [1.601, 4.414, 8.404], [0.718, 7.201, 9.806], [3.31, 9.531, 1.026], [8.885, 9.356, 5.618], [9.625, 4.004, 0.081], [5.446, 3.989, 4.752], [7.868, 2.314, 9.152], [10.549, 1.116, 9.202], [6.584, 5.984, 1.989], [1.844, 6.326, 4.715], [4.303, 4.526, 7.725], [8.144, 3.978, 5.387], [10.581, 1.922, 3.884], [2.803, 5.726, 0.047], [6.637, 8.374, 10.062], [8.64, 1.482, 6.486], [5.872, 10.897, 6.58], [6.291, 0.705, 2.87], [8.441, 6.636, 0.197], [5.485, 6.63, 4.325], [0.397, 10.088, 1.082], [8.019, 1.184, 0.549], [9.219, 5.509, 2.961], [0.148, 8.744, 6.953], [4.931, 7.424, 0.72], [8.628, 9.323, 0.586], [8.155, 10.702, 8.633], [0.509, 10.07, 3.837], [3.925, 9.774, 4.652], [2.552, 9.765, 7.072], [6.605, 4.233, 11.13], [5.933, 9.93, 0.861], [4.26, 4.059, 1.838], [2.32, 10.37, 9.796], [7.431, 3.545, 2.633], [3.647, 1.441, 5.071], [10.639, 5.965, 7.196], [5.792, 7.827, 7.172]], "Zr": [[1.225, 2.49, 4.779], [0.039, 0.485, 2.559], [9.315, 2.174, 10.493], [0.591, 11.147, 10.542], [4.478, 3.037, 6.268], [6.946, 7.855, 1.04], [6.531, 0.75, 8.268], [1.257, 5.352, 6.5], [1.538, 8.634, 8.523], [8.748, 9.175, 9.711], [3.905, 11.044, 6.333], [5.8, 3.798, 9.072], [9.528, 7.554, 6.392], [7.074, 5.311, 4.198]]}}, "structure_relaxed_by_dft": {"cubic_cell_side_angstrom": 11.144, "positions_angstrom": {"Hf": [[8.239, 4.907, 1.262], [3.148, 5.72, 9.081], [7.542, 10.73, 1.728], [0.703, 2.525, 8.289], [6.713, 6.95, 8.533], [4.88, 5.405, 0.46], [4.559, 9.145, 10.594], [0.025, 5.569, 3.555], [3.68, 1.023, 9.728], [8.311, 3.348, 7.254]], "La": [[10.046, 5.76, 9.421], [6.36, 8.684, 5.174], [5.844, 2.334, 1.121], [1.752, 7.802, 0.653], [10.127, 10.952, 6.908], [3.699, 5.277, 3.816], [8.199, 1.919, 4.184], [9.83, 8.63, 3.001], [1.717, 8.599, 5.144], [2.161, 3.22, 0.883], [3.816, 11.034, 2.663]], "N": [[0.804, 1.593, 6.54], [6.246, 2.667, 7.266], [8.711, 7.611, 8.406]], "O": [[3.707, 1.308, 0.648], [2.269, 6.857, 7.462], [1.425, 4.304, 2.779], [5.225, 5.931, 9.598], [3.756, 1.502, 7.744], [1.771, 1.816, 9.897], [7.381, 8.792, 2.815], [7.916, 6.752, 5.343], [0.093, 4.244, 5.15], [2.632, 3.938, 5.593], [10.075, 3.505, 8.438], [7.473, 4.991, 8.329], [9.166, 11.039, 2.892], [10.974, 1.475, 0.677], [4.966, 10.616, 9.243], [10.814, 9.656, 9.426], [0.359, 7.063, 2.211], [4.019, 3.797, 10.243], [3.306, 7.853, 9.591], [5.583, 1.801, 9.835], [10.644, 7.257, 4.686], [1.849, 1.405, 2.895], [1.584, 4.409, 8.404], [0.737, 7.148, 9.782], [3.303, 9.5, 1.032], [8.837, 9.36, 5.631], [9.623, 3.996, 0.079], [5.444, 4.004, 4.743], [7.86, 2.335, 9.124], [10.554, 1.089, 9.177], [6.559, 5.967, 1.962], [1.822, 6.317, 4.707], [4.291, 4.527, 7.721], [8.137, 3.985, 5.374], [10.572, 1.911, 3.905], [2.809, 5.692, 0.048], [6.603, 8.363, 10.045], [8.585, 1.475, 6.495], [5.838, 10.885, 6.543], [6.283, 0.711, 2.877], [8.424, 6.643, 0.181], [5.472, 6.646, 4.275], [0.383, 10.045, 1.096], [7.999, 1.176, 0.535], [9.196, 5.555, 2.94], [0.13, 8.731, 6.947], [4.903, 7.413, 0.71], [8.606, 9.305, 0.599], [8.153, 10.698, 8.651], [0.492, 10.06, 3.85], [3.893, 9.753, 4.65], [2.53, 9.765, 7.081], [6.615, 4.237, 11.109], [5.907, 9.907, 0.87], [4.259, 4.055, 1.847], [2.349, 10.345, 9.801], [7.452, 3.545, 2.615], [3.584, 1.471, 5.058], [10.581, 5.937, 7.162], [5.759, 7.78, 7.148]], "Zr": [[1.259, 2.488, 4.751], [0.029, 0.48, 2.565], [9.307, 2.159, 10.462], [0.609, 11.112, 10.54], [4.469, 3.054, 6.266], [6.914, 7.85, 1.044], [6.536, 0.754, 8.228], [1.241, 5.335, 6.498], [1.542, 8.625, 8.517], [8.745, 9.158, 9.707], [3.865, 11.045, 6.316], [5.812, 3.784, 9.063], [9.496, 7.552, 6.376], [7.064, 5.321, 4.175]]}}, "run_times": ["melt and quench on the learned potential PET-MAD-S 1.6 (with VASP's single points, to correct its pressure), 6 runs (98 to 103 atoms): 7,478 to 10,965 s each on 4 vCPUs (AMD EPYC).", "r²SCAN+rVV10 relaxation in VASP, 6 runs (98 to 103 atoms): 790 to 3,066 s each on 16 vCPUs (AMD EPYC, Intel Xeon).", "r²SCAN response to a field in VASP, 4 runs (98 to 103 atoms): 4,301 to 6,452 s each on 16 vCPUs (AMD EPYC).", "r²SCAN+rVV10 force constants in VASP, 4 runs (98 to 103 atoms): 1,007 to 1,150 s each on 16 vCPUs (AMD EPYC, Intel Xeon).", "r²SCAN+rVV10 elastic constants in VASP, 6 runs (98 to 103 atoms): 1,747 to 3,511 s each on 16 vCPUs (AMD EPYC, Intel Xeon).", "HSE06 levels in VASP, 4 runs (98 to 103 atoms): 302 to 680 s each on 16 vCPUs (AMD EPYC, Intel Xeon).", "r²SCAN optical spectrum in VASP, 4 runs (98 to 103 atoms): 1,311 to 1,864 s each on 16 vCPUs (AMD EPYC)."]}